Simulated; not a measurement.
{"formula": "CaHg2Cl6", "space_group": "P-1", "property": "refractive index and optical absorption", "method": {"name": "r²SCAN+rVV10 by independent particles, moved to HSE06's gap, without excitons, local fields, phonons or spin–orbit coupling", "program": "dft", "known_error": "In our tests on 54 crystals with direct gaps over 1.2 eV, it missed the refractive index measured below the gap by 3% on average, while Abbe numbers were about a quarter too high, and absorption near the edge was often only half the measured."}, "notes": ["Local fields would lower the index and the absorption most for light polarised perpendicular to its layers. In our tests on four layered semiconductors, that index less the one within the layers was 0.2 to 0.6 too high, so a large birefringence may be half the real one, and a small one many times too small or of the wrong sign. If p, d or f levels of Hg form a band edge, spin–orbit coupling mixes them, which can brighten a weak or forbidden transition, though not one that parity forbids, and can shrink the spread between polarisations.", "The onsets share the error of HSE06's gap. In our tests on 150 semiconductors to which it gave 1 to 4 eV, HSE06 missed the measured gap by 0.3 eV on average, and was up to about 1 eV too narrow in ionic ones.", "The remaining notes are on the crystal's structure and ground state.", "The gap of a halide in r²SCAN+rVV10 is typically 25 to 35% too narrow, by our tests."], "values": {"refractive_index_at_long_wavelengths": 1.85, "electronic_permittivity": 3.43, "refractive_index_at_589_nm": 1.89, "refractive_index_at_589_nm_by_polarisation": {"at 35° from b": 1.81, "at 37° from c": 1.85, "at 45° from a": 2.02}, "birefringence_at_long_wavelengths": 0.196, "birefringence_at_589_nm": 0.215, "abbe_number": 29, "onset_of_direct_absorption_at_1_per_μm_eV": 4.37, "onset_above_band_gap_eV": 0.38, "onset_of_direct_absorption_at_10_per_μm_eV": 4.93, "direct_absorption_at_589_nm_per_μm": 0, "efficiency_of_an_ideal_solar_cell_0.5_μm_thick_by_direct_absorption_percent": 0.0}, "structure": {"cell": {"a": 4.004, "b": 6.54, "c": 9.616, "alpha": 77.77, "beta": 86.99, "gamma": 86.01}, "sites": [["Ca", "1a", 0, 0, 0], ["Hg", "2i", 0.3482, 0.4091, 0.3308], ["Cl", "2i", 0.0471, 0.4042, 0.8359], ["Cl", "2i", 0.2533, 0.754, 0.4997], ["Cl", "2i", 0.4668, 0.1016, 0.1608]], "relaxed_in": "r²SCAN+rVV10", "starting_structure": "a calculated one from the Alexandria database"}, "ground_state": {"method": "r²SCAN+rVV10", "program": "dft", "energy_above_hull_meV_per_atom": 30, "magnetic_order": "none"}, "notes_on_the_results": {"notes": ["Every transition is moved up by 0.88 eV, which makes the least direct gap 3.99 eV, as in HSE06. That is also its band gap.", "The transition across r²SCAN+rVV10's least direct gap, at Γ, is weak: its Kane energy 2|p|²/m is 0.06 eV, as a mean over polarisations. The first transition at that point whose mean Kane energy is 1 eV or more lies 0.67 eV higher.", "Direct absorption that is under 1 per μm, but can still matter in a thick piece, begins at the least direct gap of 3.99 eV.", "Some polarisation reaches 1 per μm at 4.32 eV, and at 4.64 eV all of them do, a spread of 0.32 eV. The first polarisation lies at 34° from b and the last at 8° from a, 80° apart.", "Up to 11 eV, the mean ε₂, smoothed by 0.1 eV, has peaks of 2.1 at 5.9 eV, 5.1 at 7.7 eV and 4.2 at 8.5 eV."]}, "run_times": {"this_property": ["HSE06 single point with band energies (9 atoms, 24 k-points, bands at 4 k-points): 11 s on 16 vCPUs (AMD EPYC).", "r²SCAN+rVV10 single point with independent-particle optics (9 atoms, 80 k-points, 40-point k-mesh for the optics, 96 bands, k·p interpolation between the k-points): 1.8 min on 4 vCPUs (Intel Xeon).", "r²SCAN+rVV10 single point with independent-particle optics (9 atoms, 80 k-points, 1 k-point for the optics, 25 empty bands): 66 s on 4 vCPUs (Intel Xeon).", "Together these used 14 vCPU-minutes."]}}